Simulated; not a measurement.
{"subject": "Diffusion of one Co adatom on monolayer 1T-ZrS₂", "series": ["Adatoms on monolayer 1T-ZrS₂, in which the adatom changes", "Co adatoms on free-standing monolayers, in which the monolayer changes"], "substrate": "The cell has Zr₁₆S₃₂ and one adatom, in 14.71 × 14.71 Å at 60°, and is 18.4 Å high. The sheet is free-standing, with no atom held, and its unstrained r²SCAN+rVV10 lattice constant is 3.678 Å. The clean slab was relaxed in each semilocal method, also from one random shake, which found nothing lower by over 0.02 eV.", "method": {"r²SCAN+rVV10": "Plane-wave PAW in the DFT code, with a cutoff of 510 eV (the middle of a smooth one), 2 × 2 k-points centred on Γ, Gaussian smearing of 0.01 eV extrapolated to zero, and a dipole correction. Spin is collinear, with a free moment. Each site and saddle is converged to 0.03 eV/Å on DFT's own forces, and each saddle's DFT curvature along its path is negative or nearly zero, unless a doubt says otherwise. Forces had an SCF tolerance of 1e-6 eV an atom, which is looser than the default. Each energy had the default, and the program's search for lower electronic states.", "rev-vdW-DF2": "Converged in the same way at its own lattice constant (-0.4%), with a cutoff of 420 eV. Its points began at r²SCAN+rVV10's, and it had no search of its own for other sites or paths.", "PBEsol": "Converged in the same way at its own lattice constant (-1.2%), with a cutoff of 420 eV. Its points began at r²SCAN+rVV10's, and it had no search of its own for other sites or paths.", "HSE06+D3(BJ)": "Single points on r²SCAN+rVV10's structures, at 420 eV, with the search for lower electronic states. D3 has its published weights, under which its coefficients can jump along a path, so the barriers are HSE06's without it. Only each route's highest saddle was repeated.", "search": "The learned potential PET-OMat-S v1.0.0, corrected to this case's 25 r²SCAN+rVV10 points, proposed the structures. From 8 unlike places it found 2 sites and traced 2 paths between sites. Exchange with the surface's atoms isn't covered. Every energy here is DFT's, but which sites a saddle joins, and the stability of each point in other directions, rest on that corrected potential.", "left_out": "The energies have no zero-point or thermal part, and no spin–orbit coupling. The cell is neutral, and the surface has no defects but those named."}, "known_errors": ["Against 87 measured barriers on flat faces, mostly of metals, r²SCAN+rVV10's median error is 26% (0.08 eV), more often too high than too low, which misses our mark of 20%. Between cases that share an adatom or a substrate and differ by over 0.1 eV, it has the right order in 169 of 186 pairs, with a mean error of 47% of the mean difference. The measurements have errors too, and those of different laboratories sometimes differ severalfold. Only 9 of them aren't on metals (Ge(001), Si(001), TiO2(110), graphene), and there the median error is 31% (0.09 eV), or 26% in PBEsol.", "Against 26 measured adsorption energies of metal atoms, nearly all on metals, r²SCAN+rVV10's median error is 26% (0.53 eV; always guessing the measured median gives 15%), and it binds too strongly in 21. That misses our mark of 10%.", "A harder search from other starts, begun on another potential, was made for 10 random cases of this sort. It changed 1 of 8 barriers by over 0.03 eV (+0.03 eV), and 1 more had a value in only one of the searches. Rearranged structures are only met by chance, and it met one over 0.1 eV below the usual search's lowest in none of those cases. In one its lowest site was 0.4 eV (15%) higher.", "In 5 random cases on sheets, a wider cell changed barriers by a mean of 0.01 eV (2% of their mean size) and at most 0.02 eV, and adsorption energies by a mean of 0.03 eV (1% of their mean size) and at most 0.08 eV. In 1 case the larger cell gave no barrier."], "meanings": "An adsorption energy is from the clean slab and the free atom, and is negative where the atom binds. A barrier for hopping is the highest saddle on the lowest route that was found from the adatom's lowest site to a copy of it, less that site's energy. A structure counts as rearranged, and not as a site, if an atom of the slab has left its place, or if the adatom lies over 2 Å below where it would touch the slab from above (by covalent radii).", "doubts": ["Some of these results are doubtful; see the notes after them."], "energies_eV": {"barrier for hopping, in the easiest direction": {"r²SCAN+rVV10": 0.872, "rev-vdW-DF2": 1.09, "PBEsol": 1.264, "HSE06": 0.524}, "adsorption energy": {"r²SCAN+rVV10": -3.876, "rev-vdW-DF2": -4.305, "PBEsol": -5.167, "HSE06+D3(BJ)": -2.934}}, "agreement_between_methods": ["The barrier for hopping spans 0.740 eV among these 4 methods, or 79% of their mean size.", "The adsorption energy spans 2.233 eV among these 4 methods, or 55% of their mean size.", "They agree on the sign of each energy that more than one of them gives."], "rates_per_second": {"about": "At 25, 100, 250 and 400 °C, for crossing one copy of that saddle from the site that its barrier counts from, by transition-state theory with no tunnelling or recrossing. Every method takes r²SCAN+rVV10's prefactors, which treat the adatom alone, on a held slab, as a quantum harmonic oscillator. The prefactors haven't been checked against measurements, and an error of 0.1 eV in a barrier changes a rate 49-fold at 25 °C and 5.6-fold at 400 °C.", "hopping, in the easiest direction": {"prefactor": "5.4e12, 5.4e12, 5.3e12, 5.3e12 (from vibrations of 4.8, 6.6 and 6.8 THz at the site, and 5.0 and 8.1 THz across the saddle)", "r²SCAN+rVV10": "9.9e-3, 9.0e0, 2.1e4, 1.6e6", "rev-vdW-DF2": "2.0e-6, 1.0e-2, 1.7e2, 3.7e4", "PBEsol": "2.3e-9, 4.6e-5, 3.6e0, 1.8e3", "HSE06": "7.5e3, 4.5e5, 4.8e7, 6.4e8", "fastest_over_slowest": "3.2e12, 9.9e9, 1.3e7, 3.5e5"}}, "routes_in_r²SCAN+rVV10": {"barrier for hopping, in the easiest direction": "Routes of this height span the whole plane. On the corrected potential one of them has 2 moves, of 2.1 and 2.2 Å, and advances by (-1.8, 3.2) Å."}, "sites_and_saddles_in_r²SCAN+rVV10": {"lowest site": {"place": "the site above a chalcogen of the lower plane", "nearest_neighbours_A": "2 S at 2.17, 1 S at 2.20, 1 Zr at 2.83, 2 Zr at 2.84", "height_over_the_clean_slab's_outermost_atom_A": 0.4, "most_displaced_atom_of_the_slab": "S, by 0.09 Å", "adatom's_Bader_charge_e": 0.43, "adatom's_Hirshfeld_moment_muB": 1.37, "cell's_moment_muB": 1.0, "highest_filled_and_lowest_empty_level_at_the_sampled_k_points_from_the_vacuum_eV": {"r²SCAN+rVV10": [-5.57, -5.1], "HSE06+D3(BJ)": [-5.65, -4.91]}, "atoms_around_the_adatom_A": "Co 0.00 0.00 0.00; S 0.03 2.14 -0.36; S -1.84 -1.10 -0.36; S 1.88 -1.08 -0.36; Zr -1.80 1.04 -1.91; Zr 1.86 1.05 -1.88; Zr 0.02 -2.13 -1.88; S 0.03 -0.02 -3.38"}, "saddle of the hop": {"energy_over_the_lowest_site_eV": 0.872, "place": "1.0 Å from the site above Zr", "nearest_neighbours_A": "2 S at 2.15, 1 Zr at 2.69", "height_over_the_clean_slab's_outermost_atom_A": 0.87, "most_displaced_atom_of_the_slab": "Zr, by 0.17 Å", "adatom's_Bader_charge_e": 0.64, "adatom's_Hirshfeld_moment_muB": 1.93, "cell's_moment_muB": 2.5, "adatom's_rough_share_of_the_motion_along_the_path": 0.91, "atoms_around_the_adatom_A": "Co 0.00 0.00 0.00; S -1.97 0.07 -0.87; S 1.97 0.07 -0.87; Zr 0.00 -1.04 -2.48; S 0.00 -3.03 -0.86; S 0.00 3.16 -0.85; Zr 1.86 2.23 -2.38; Zr -1.86 2.23 -2.38; S 0.00 1.14 -3.79"}, "other site 1": {"energy_over_the_lowest_site_eV": 0.354, "place": "the site above Zr", "nearest_neighbours_A": "3 S at 2.24, 1 Zr at 2.57", "height_over_the_clean_slab's_outermost_atom_A": 0.78, "most_displaced_atom_of_the_slab": "Zr, by 0.35 Å", "adatom's_Bader_charge_e": 0.66, "adatom's_Hirshfeld_moment_muB": 1.89, "cell's_moment_muB": 2.5, "atoms_around_the_adatom_A": "Co 0.00 0.00 0.00; S -1.81 1.04 -0.81; S 0.00 -2.09 -0.81; S 1.81 1.05 -0.81; Zr 0.00 0.00 -2.57; S 3.65 -2.10 -0.77; S -3.65 -2.10 -0.77; S 0.00 4.21 -0.77"}}, "clean_surface": {"band_edges_on_a_Γ_centred_3x3_mesh_from_the_vacuum_eV": {"r²SCAN+rVV10": [-6.8, -5.26], "HSE06+D3(BJ)": [-7.11, -5.08]}, "the_same_at_the_k_points_of_the_adatom's_runs,_which_can_miss_the_edges": {"r²SCAN+rVV10": [-6.8, -5.27], "HSE06+D3(BJ)": [-7.11, -5.08]}}, "free_atom": {"moment_muB": {"r²SCAN+rVV10": 3.0, "rev-vdW-DF2": 3.0, "PBEsol": 3.0, "HSE06+D3(BJ)": 3.0}}, "notes_on_the_results": {"doubts": ["In r²SCAN+rVV10 the saddle of the hop and other site 1 have partly filled or nearly touching levels, so the energy and moment there may depend on the cell and the k-mesh, and no polaron was sought.", "For the saddle of the hop, the program warned in HSE06+D3(BJ) of excitonic instability.", "In HSE06+D3(BJ) the saddle of the hop has partly filled or nearly touching levels, so the energy and moment there may depend on the cell and the k-mesh, and no polaron was sought.", "In r²SCAN+rVV10 and HSE06+D3(BJ) the spin differs between a site and its saddle. The barrier assumes that it changes freely, and a crossing of the two states elsewhere on the path could lie higher."]}, "run_times": ["r²SCAN+rVV10 scan of a sheet's lattice constant in the DFT code (3 atoms): 15 s on 8 vCPUs (AMD EPYC).", "r²SCAN+rVV10 relaxation of a clean slab (48 atoms): 91 s on 16 vCPUs (AMD EPYC).", "search for sites and paths on the learned potential PET-OMat-S v1.0.0 (49 atoms): 63 s on 8 vCPUs (Intel Xeon).", "r²SCAN+rVV10 single points that steer the search in the DFT code, 4 runs (49 atoms): 145 to 515 s each on 16 vCPUs (AMD EPYC 9755, Intel Xeon).", "search for sites and paths on the learned potential PET-OMat-S v1.0.0, corrected to the DFT points so far, 3 runs (49 atoms): 113 to 142 s each on 8 vCPUs (AMD EPYC, Intel Xeon).", "r²SCAN+rVV10 points that settle a minimum, and its search for lower states, in the DFT code, 2 runs (49 atoms): 770 to 1,395 s each on 16 vCPUs (Intel Xeon).", "r²SCAN+rVV10 points that settle a saddle, and its search for lower states, in the DFT code (49 atoms): 1,192 s on 16 vCPUs (Intel Xeon).", "r²SCAN+rVV10 single point of a clean slab, with the search for lower states, in the DFT code (48 atoms): 120 s on 16 vCPUs (AMD EPYC).", "r²SCAN+rVV10 states of a free atom in the DFT code (1 atoms): 152 s on 8 vCPUs (AMD EPYC).", "r²SCAN+rVV10 single point of a clean slab, for its band edges, in the DFT code (48 atoms): 8 s on one H200.", "r²SCAN+rVV10 single points for the adatom's vibrations in the DFT code, 2 runs (49 atoms): 384 to 459 s each on 16 vCPUs (AMD EPYC 9755).", "rev-vdW-DF2 scan of a sheet's lattice constant in the DFT code (3 atoms): 20 s on 8 vCPUs (AMD EPYC).", "rev-vdW-DF2 relaxation of a clean slab, 2 runs (48 atoms): 13 to 60 s each on 16 vCPUs (AMD EPYC).", "rev-vdW-DF2 single point of a clean slab, with the search for lower states, in the DFT code (48 atoms): 45 s on 16 vCPUs (AMD EPYC).", "rev-vdW-DF2 states of a free atom in the DFT code (1 atoms): 109 s on 8 vCPUs (AMD EPYC).", "rev-vdW-DF2 points that settle a minimum, and its search for lower states, in the DFT code (49 atoms): 486 s on 16 vCPUs (Intel Xeon).", "rev-vdW-DF2 points that settle a saddle, and its search for lower states, in the DFT code (49 atoms): 292 s on 16 vCPUs (Intel Xeon).", "PBEsol scan of a sheet's lattice constant in the DFT code (3 atoms): 11 s on 8 vCPUs (AMD EPYC).", "PBEsol relaxation of a clean slab, 2 runs (48 atoms): 12 to 39 s each on 16 vCPUs (AMD EPYC).", "PBEsol single point of a clean slab, with the search for lower states, in the DFT code (48 atoms): 30 s on 16 vCPUs (AMD EPYC).", "PBEsol states of a free atom in the DFT code (1 atoms): 26 s on 8 vCPUs (AMD EPYC).", "PBEsol points that settle a minimum, and its search for lower states, in the DFT code (49 atoms): 256 s on 16 vCPUs (Intel Xeon).", "PBEsol points that settle a saddle, and its search for lower states, in the DFT code (49 atoms): 159 s on 16 vCPUs (AMD EPYC).", "HSE06+D3(BJ) single point of a clean slab, with the search for lower states, in the DFT code (48 atoms): 27 s on one H200.", "HSE06+D3(BJ) states of a free atom in the DFT code (1 atoms): 49 s on 8 vCPUs (AMD EPYC).", "HSE06+D3(BJ) single point of a clean slab, for its band edges, in the DFT code (48 atoms): 14 s on one H200.", "HSE06+D3(BJ) single points, with the search for lower states, in the DFT code (49 atoms): 871 s on 32 vCPUs (AMD EPYC)."]}